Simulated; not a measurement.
{"formula": "YOF", "space_group": "Pnma", "property": "large polarons", "method": {"name": "r²SCAN, by Fröhlich's model and Feynman's solution of it, from the band masses, the Born charges and the vibrations at Γ", "program": "dft", "known_error": "In our tests on six simple semiconductors and halides, the electrons' coupling lay within 20% of the value that follows from measurements in five (listed by Devreese, arXiv:cond-mat/0004497) and was half of it in CuCl (whose measured phonon we took from memory), and holes, edges of d or f bands and compounds of Pb, Bi or Po weren't tested."}, "notes": ["Masses are in electron masses, at the polar phonons' energy from each band edge, and α is the Fröhlich coupling. The model leaves out short-range forces, which can trap a carrier whatever its α.", "The remaining notes are on the crystal's structure and ground state.", "The gap in r²SCAN is typically 20 to 30% too narrow, by our tests."], "values": {"electron_frohlich_coupling": 2.59, "electron_polaron_binding_meV": 168, "electron_polaron_mass_m_e": 0.97, "hole_frohlich_coupling": null, "hole_polaron_binding_meV": null, "hole_polaron_mass_m_e": null, "mean_longitudinal_polar_phonon_meV": 63}, "structure": {"cell": {"a": 10.961, "b": 3.697, "c": 4.064}, "sites": [["Y", "4c", 0.1014, 0.25, 0.2467], ["O", "4c", 0.0165, 0.25, 0.7449], ["F", "4c", 0.2736, 0.25, 0.5884]], "relaxed_in": "r²SCAN", "starting_structure": "a calculated one from the Alexandria database"}, "ground_state": {"method": "r²SCAN", "program": "dft", "energy_above_hull_meV_per_atom": 19, "magnetic_order": "none"}, "notes_on_the_results": {"notes": ["ε∞ is 3.15 and ε₀ is 11.4, and 1/ε∞ − 1/ε₀, as a mean over directions, is 0.229. The longitudinal polar modes that screen most lie between 41 and 77 meV.", "Electrons, at Γ: the conductivity mass is 0.57, and α uses ⟨√m⟩² = 0.56. Summed over the polar modes, α is 2.59, and with a mean phonon of 63 meV the length √(ħ/2mω) is 10.4 Å. The polaron is bound by 168 meV, and its mass is 0.97.", "Holes, at Γ: by our interpolation, one of their bands is flat, or curves the other way, in some direction, so no mass is given, and the model isn't applied.", "Each band within 0.12 eV of an edge is calculated out to 0.4 Å⁻¹ from it, and interpolated smoothly between the calculated directions. The conductivity mass is from the carriers' mean squared speed in those bands, by Boltzmann's weights. Their kT is set to two fifths of the phonons' energy, so that a parabolic band's current would be carried at that energy.", "For the coupling and the range of masses, a band is taken as a parabola in each direction, which understates α and the polaron's mass where it flattens further out. Where it doesn't reach the phonons' energy, the parabola is fitted where it comes nearest to that, and is rough. In the coupling, a split-off band counts by its Boltzmann factor at 300 K, or is left out if it's over 0.04 eV away and flat in some direction. A polaron's mass is the conductivity mass times the factor that Feynman's whole solution gives for the ellipsoid that best fits its band.", "The remaining notes are on the crystal's structure and ground state.", "The crystal lies 19 meV per atom above another structure of this formula, a measured one (COD 2106385) in space group R-3m."]}, "run_times": {"this_property": ["r²SCAN DFPT Γ-point phonons, permittivity and Born charges with their ground state (12 atoms, 60 k-points, further k-points of its own for the field's response): 19 s on 16 vCPUs (AMD EPYC).", "r²SCAN single point with band energies, 5 runs (12 atoms, 60 k-points): from 7 s (bands at 10 k-points) to 16 s (bands at 169 k-points) on 4 vCPUs, summing to 52 s.", "Together these used 8.5 vCPU-minutes."]}}